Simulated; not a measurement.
{"formula": "NiPt5", "space_group": "Cmmm", "property": "magnetocrystalline anisotropy and orbital moments", "method": {"name": "r²SCAN with spin–orbit coupling, in the projected form, by second variation, summed by tetrahedra", "program": "dft", "known_error": "On 20 ferromagnetic metals in our tests, given their measured structures and orders, it had the measured easy direction for 16 and the anisotropy constant within a factor of two for 10, but another order can reverse its sign. r²SCAN has no unique form for spins that can tilt. On 60 random magnets with small cells, in the DFT code but with smearing, older PAW data and coarser k-meshes, the spin–orbit part in its multicollinear form, which we trust less, differed from the projected form's by a median of 21%, and had the other sign for 6. In the projected form, second variation came within 10% of self-consistent runs for 56 of the 58 of those that had both."}, "notes": ["With so heavy an element, second variation can be a third off a self-consistent result.", "The anisotropy is for 0 K, and includes the dipolar energy. We haven't tested the orbital moments against measurements.", "An element's sites are numbered as they come in the structure.", "The remaining notes are on the crystal's structure and ground state.", "r²SCAN can give a metal moments that are too large, or that the real one lacks, and can choose the wrong order."], "caution": "The crystal's structure or ground state is in some doubt; see the notes after the results.", "structure": {"cell": {"a": 2.706, "b": 14.102, "c": 4.699}, "sites": [["Ni", "2a", 0, 0, 0], ["Pt", "2c", 0.5, 0, 0.5], ["Pt", "4i", 0, 0.342, 0], ["Pt", "4j", 0, 0.1655, 0.5]], "relaxed_in": "r²SCAN", "starting_structure": "a calculated one from the Alexandria database"}, "values": {"anisotropy_constant_MJ_per_m3": 1.95, "anisotropy_energy_meV_per_magnetic_atom": 1.1, "easy_axis": "a", "hard_axis": "c", "direction_is_clear_of_the_k_point_error": true, "orbital_moments_μB": {"spins along a": {"Ni": 0.019, "Pt2": 0.054, "Pt3": 0.011, "Pt1": 0.046}, "spins along b": {"Ni": 0.04, "Pt2": 0.021, "Pt3": 0.001, "Pt1": 0.056}}}, "ground_state": {"method": "r²SCAN", "program": "dft", "energy_above_hull_meV_per_atom": 44, "magnetic_order": "antiferromagnetic"}, "notes_on_the_results": {"notes": ["In the calculated order, spins are parallel out to 5.42 Å, and opposed in half of the Ni–Ni pairs at 7.17 Å and in none at 8.12 Å. The real crystal's pattern can be another.", "Spin–orbit coupling is added to the collinear state by second variation. In r²SCAN the spin moments within atomic spheres are Ni ±1.23, Pt2 ±0.15, Pt3 ±0.03, Pt1 ±0.16 μB.", "The easiest direction is a. Spins along b cost 1.09 meV per magnetic atom more, and along c, the hardest, 1.92. The barrier between the first two is K = 1.95 MJ/m³, to within about 0.08 from the k-points and how they are summed.", "In meV per magnetic atom, the energy along b less that along a is made of +1.12 from spin–orbit coupling in second variation with smearing, −0.05 from removing the smearing and +0.02 from the dipolar fields between the atoms (without a sample's shape). Half the change in each element's spin–orbit energy is Ni −0.37, Pt +1.05. That splits what two elements cause together equally between them, and would add up to the first part if second order were exact. Here the shares add up to +0.67, which is far from it, so they are at best a rough guide to which element causes the anisotropy.", "Orbital moments are means over a site's atoms, projected on orthogonalised (Löwdin) atomic orbitals, in second variation, and positive where parallel to the atom's spin.", "The dipolar part is summed over the spin density of the run without spin–orbit coupling. It leaves out each atom's field on itself, taking an atom to be all the points that lie nearest to it.", "In its projected form, r²SCAN sees the spin density only along the direction that is being tested, so a tilt of the spins away from that direction has no exchange field.", "The finest k-mesh has 7,938 points. The directions' energies are summed on it by tetrahedra, which have no smearing but converge more slowly with the k-mesh. The density, the spin and orbital moments and the elements' shares have a Gaussian smearing of 0.1 eV. The PAW data and the cutoff, of 627 eV, are the defaults of the DFT code.", "The remaining notes are on the crystal's structure and ground state.", "The crystal's relaxation moved far from the starting structure.", "The crystal's relaxation began in space group Amm2 with 6 atoms in the primitive cell, and ended within 0.03 Å of the higher symmetry of space group Cmmm.", "Another structure of this formula, one from Alexandria in space group Cmmm too but with its atoms arranged differently, lies 44 meV per atom below the crystal."]}, "run_times": {"this_property": ["r²SCAN single point (12 atoms, 294 k-points, spin-polarised): 58 s on 8 vCPUs (Intel Xeon).", "NumPy and SciPy, dipolar sum over the spin density: 7 s on 8 vCPUs (Intel Xeon).", "r²SCAN single point with force-theorem magnetic anisotropy, continued from the converged state, 2 runs (12 atoms, 294 k-points, spin-polarised): 8.4 min (2,352-point k-mesh for the non-self-consistent bands) and 18 min (7,938-point k-mesh for the non-self-consistent bands) on 8 vCPUs (Intel Xeon).", "Together these used 3.6 vCPU-hours."]}}